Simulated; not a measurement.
{"step": "CCN* → CN* + C*", "face": "Mo₃Si(110)", "about": "Part of a survey of atoms and small clusters of C, B, Si and P, some with N or O, which a precursor or co-reactant might leave in the thermal atomic layer deposition of Mo3Si on itself. The slab was cut from the crystal at rev-vdW-DF2's lattice (a = 4.891 Å), and is 6.7 Å thick, with its lowest 44% of atoms held and Si outermost. In rev-vdW-DF2 it had the lowest surface energy of 15 endings of 5 low-index faces that aren't polar, each in its smallest cell, at chemical potentials midway between those of the film's equilibria with its two neighbouring solids. In rev-vdW-DF2's tests of this slab with Cl, CO and an adatom, a finer k-mesh than the energies' moved an energy of adsorption by up to 0.008 eV (0.5%), a wider cell (where the site was the same) by 0.005 eV (0.3%), and more held layers by 0.05 eV (3.1%), where the percentages are of those energies' mean size.", "method": "Plane-wave PAW DFT in our DFT code. rev-vdW-DF2 made the structures and vibrations, from starts that learned potentials proposed, and r²SCAN+rVV10, optB88-vdW and RPBE are single points on those structures. optB88-vdW is close kin to rev-vdW-DF2, so their agreement shows little, and RPBE has no dispersion, so it binds large fragments too weakly. A star marks what is adsorbed. Each fragment is alone in its cell on a clean face, where a film that grows is crowded and rough. Energies are electronic, with no zero-point energy unless they say so. The slab is Mo48Si24, with its lowest 32 atoms held, in a cell of 1.35 nm² by 22.5 Å, with a dipole correction. Its k-mesh is 2×2 shifted for structures and 3×3 shifted for energies, which are extrapolated from a Gaussian smearing of 0.2 eV. Each energy had a search for lower electronic states. rev-vdW-DF2's also tested for a magnet, and the other methods have spin only where it found one. Wavenumbers are with the slab held still, so by the reduced mass the stretch of a bond to one of its atoms is too low, by up to about half where that atom is much the lighter. Reactants and products are each at their lowest found, and apart, from runs that aren't among those timed here. Atoms count as bonded within 1.22 times the sum of their covalent radii plus 0.1 Å, and hollows of different stacking aren't told apart.", "search": "The learned potential PET-MAD began 18 scans and 40 guesses with the bonds half made, and refined the lowest, which it also tried at 24 other places. Another learned potential climbed from 32 copies of the lowest tops. DFT tried 4 of the lowest paths, and a lower one may exist. Moves between sites and conformers are taken to be faster than the step. One calculator jumped between all these structures, which is the likely cause of any warning on its trajectory's energy.", "known_errors": ["Against 15 barriers of small molecules on Ru, Rh, Ir and NiAl, derived from measurements (three are those of functionals that match molecular beams, one of them RPBE), the mean absolute error was 0.41 eV (46% of the mean size) in rev-vdW-DF2, 0.50 (55%) in r²SCAN+rVV10, 0.35 (39%) in optB88-vdW and 0.16 (18%) in RPBE. On average rev-vdW-DF2 put the 7 from the gas 0.56 eV (77%) too low, the 5 splittings on the surface 0.29 eV (31%) too low and the 3 recombinations 0.28 eV (22%) too high. In rev-vdW-DF2, 29 differences between them of over 0.2 eV (0.87 on average) were 58% off, and 86% had the right sign. So rev-vdW-DF2 missed our pass mark (0.2 eV and 25%, with differences under 50% off and 85% right in sign). RPBE met it. Trends between faces are barely tested. No measured case had a halogen, a precursor or a large ligand, or was on Mo or a silicide.", "No measured case had B, Si, P, a bare cluster or a C–C scission, and the error in an energy of formation grows with each atom.", "A random 162 steps were searched again on PET-MAD alone, about three times as hard and from another seed. In rev-vdW-DF2 its top was over 0.1 eV lower (about 14% of a typical barrier) in 24, and that much higher in 11. Only 10 of the lower ones were converged saddles that lead to the products, and those were at most 0.5 eV lower.", "As a test of the program alone, VASP made r²SCAN+rVV10 single points on the same structures for 1099 steps of smaller fragments without spin. Its barriers differed from our DFT code's by a mean 0.004 eV (0.6% of their mean size), and by at most 0.03."], "outcome": "The top is a saddle that was converged on DFT's forces, with a negative curvature along its mode. DFT relaxations from its two sides gave the structures before and after it. Those could stop at 0.05 eV/Å, so either may be a shelf and no true minimum.", "top_above_the_reactants_eV": {"rev-vdW-DF2": 1.62, "r²SCAN+rVV10": 1.84, "optB88-vdW": 1.63, "RPBE": 1.51, "range": "0.33 eV, 20% of their mean size (0.22 eV without RPBE)"}, "reaction_energy_eV": {"rev-vdW-DF2": 0.94, "r²SCAN+rVV10": 1.06, "optB88-vdW": 1.02, "RPBE": 1.03, "range": "0.12 eV, 12% of their mean size (0.12 eV without RPBE)", "signs": "agree"}, "rates": {"about": "By transition-state theory, at kT/h over the highest in free energy of the top and the two sides, with no tunnelling, diffusion or count of equivalent paths. Where two fragments meet, a constant is per site, and is to be multiplied by both coverages. The adsorbate's atoms vibrate harmonically on a rigid slab, with imaginary modes and those under 50 cm⁻¹ raised to that, which understates the entropy of what is loosely bound.", "°C": [200, 300, 400], "forward": {"rev-vdW-DF2_zero_point_change_to_the_top_eV": -0.09, "rev-vdW-DF2_prefactor_over_the_top_at_300_°C_per_s": "3.6e+13", "log10_rate_constant_per_s": {"rev-vdW-DF2": [-2.8, 0.1, 2.2], "r²SCAN+rVV10": [-5.2, -1.8, 0.5], "optB88-vdW": [-3.0, 0.0, 2.1], "RPBE": [-1.7, 1.0, 2.9], "range": [3.5, 2.8, 2.4], "range_without_RPBE": [2.4, 1.9, 1.7]}}, "backward": {"rev-vdW-DF2_zero_point_change_to_the_top_eV": -0.02, "rev-vdW-DF2_prefactor_over_the_top_at_300_°C_per_s": "3.7e+13", "log10_rate_constant_per_s": {"rev-vdW-DF2": [6.5, 7.8, 8.7], "r²SCAN+rVV10": [5.4, 6.9, 7.9], "optB88-vdW": [7.1, 8.3, 9.1], "RPBE": [8.5, 9.4, 10.1], "range": [3.1, 2.5, 2.2], "range_without_RPBE": [1.7, 1.4, 1.2]}}}, "in_rev-vdW-DF2": {"apart": {"CCN*": "C to 2 Mo and 1 Si; C to 1 Si; N to 1 Si", "C*": "C to 3 Mo and 1 Si", "CN*": "C to 2 Mo and 1 Si; N to 1 Mo and 1 Si"}, "along_the_path": {"before": {"eV_against_the_top_on_the_structures_mesh": -1.07, "parting_C1–C2_Å": 1.38, "bonded": "C to 3 Mo and 1 Si; C to 1 Mo"}, "top": {"eV_against_the_top_on_the_structures_mesh": 0.0, "parting_C1–C2_Å": 1.78, "bonded": "C to 3 Mo and 1 Si; C to 1 Mo"}, "after": {"eV_against_the_top_on_the_structures_mesh": -0.72, "parting_C1–C2_Å": 2.81, "bonded": "C to 3 Mo and 1 Si; C to 1 Mo"}}, "at_the_top": {"bonds_to_the_slab_Å": {"C1–Si(s)": [1.86], "C1–Mo(s)": [2.1, 2.17, 2.17], "C2–Mo(s)": [2.13]}, "own_bonds_Å": {"C1–C2": 1.78, "C2–N3": 1.19}, "bader_charge_e": -1.77, "bader_charges_e": {"C1": -1.29, "C2": 0.61, "N3": -1.09}, "work_function_eV": {"clean": 4.7, "with_it": 5.43}, "d_band_centre_of_the_bonded_atoms_when_clean_eV": -0.36, "largest_move_of_a_slab_atom_Å": 0.38, "wavenumbers_cm-1": "359i 68 148 310 345 367 480 654 1932", "structure_Å": "C1 0.00 0.00 0.17; C2 -0.64 -0.90 1.57; N3 -0.48 -0.67 2.72; Mo(s) -0.93 0.88 -1.58; Mo(s) 1.14 -0.58 -1.58; Mo(s) -1.17 -1.66 -0.36; Si(s) 1.08 1.52 0.12"}}, "run_times": ["a search for a fragment's poses with the learned potential PET-MAD (75 atoms): 422 s on 16 vCPUs (AMD EPYC).", "a search for a step's saddles with the learned potential PET-MAD (75 atoms): 896 s on 16 vCPUs (Intel Xeon).", "rev-vdW-DF2 search for a saddle and its ends in our DFT code, with the learned potential PET-MAD choosing the steps, 2 runs (75 atoms): 400 to 1,683 s each on 16 vCPUs (AMD EPYC, Intel Xeon).", "rev-vdW-DF2 relaxation of a slab in our DFT code (72 atoms): 31 s on 16 vCPUs (AMD EPYC).", "rev-vdW-DF2 single point on a slab in our DFT code, with a search for lower electronic states, 3 runs (72 to 75 atoms): 19 to 287 s each on 16 vCPUs (AMD EPYC).", "r²SCAN+rVV10 single point on a slab in our DFT code, with a search for lower electronic states, 2 runs (72 to 75 atoms): 95 to 386 s each on 16 vCPUs (AMD EPYC, Intel Xeon).", "optB88-vdW single point on a slab in our DFT code, with a search for lower electronic states, 2 runs (72 to 75 atoms): 30 to 64 s each on 16 vCPUs (AMD EPYC).", "RPBE single point on a slab in our DFT code, with a search for lower electronic states, 2 runs (72 to 75 atoms): 36 to 39 s each on 16 vCPUs (AMD EPYC).", "searches for saddles and their ends with a learned potential, and not DFT (75 atoms): 5 s on one shared H100.", "rev-vdW-DF2 force constants of an adsorbate by finite differences in our DFT code (75 atoms): 475 s on 16 vCPUs (Intel Xeon)."]}